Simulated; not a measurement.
{"formula": "Sc2FeGe2", "space_group": "Pbam", "property": "relaxed structure and formation energy", "method": {"name": "r²SCAN", "program": "dft", "known_error": "On magnetic metals in our tests, it missed measured formation enthalpies by 0.08 eV per atom and volumes by 2% on average. Its competing phases and elements may have used any of our builds. Put on one zero, their energies agreed within 0.13 meV per atom in nine of ten, but about one magnetic run in fifty ended in another state."}, "notes": ["A learned potential took the relaxation's first steps, and DFT finished it. No distortion of lower symmetry was looked for, except any that an order of spins or orbitals brings, so the crystal may be unstable against one.", "The hull is built from a list of measured and predicted phases of these elements, in the same method. Most of those were relaxed by a learned potential and then loosely by DFT, which in a few left the potential's cell as it was.", "In our tests the cohesive energies of 22 transition metals missed by 0.4 eV per atom on average, and a compound carries its elements' errors in proportion.", "The states at the Fermi level are averaged over about 0.1 eV.", "The formation energy is relative to hcp Sc (ferromagnetic in r²SCAN, unlike the real metal; the moments lower that metal by about 40 meV per Sc atom), ferromagnetic bcc Fe and diamond Ge.", "r²SCAN puts the magnetic metals Cr, Fe and Co too low in energy beside many of their compounds, so one that has been made can seem unstable, most of all where that element is among its competing phases. In our tests, the formation energies of CoSb, Co₂P, Zr₂Co, HfCo₂, FeGe, FeSi and Cr₃Si lay about 0.1 to 0.2 eV per atom above measured ones, but those of Pt's alloys with Cr or Fe (CrPt₃, FePt, FePt₃ and Fe₃Pt) lay about as far below.", "r²SCAN can give a metal moments that are too large, or that the real one lacks, and can choose the wrong order."], "caution": "Some of these results are doubtful; see the notes after them.", "values": {"formation_energy_eV_per_atom": -0.642, "energy_above_hull_meV_per_atom": 74, "cohesive_energy_eV_per_atom": 4.74, "band_gap_eV": 0.0, "states_at_fermi_level_per_eV_per_atom": 0.45, "unenhanced_sommerfeld_coefficient_mJ_per_K2_per_mol_of_atoms": 1.05, "density_g_per_cm3": 5.55, "volume_Å3_per_atom": 17.41, "magnetic_order": "antiferromagnetic", "kind_of_order_is_decided_in_this_method": true, "net_moment_μB_per_formula_unit": 0.0, "dimensions_of_bonding": 3, "is_polar": false, "nearest_neighbours_Å": {"Fe–Ge": 2.53, "Sc–Ge": 2.71}, "neighbours": {"Sc": "6 Ge (2 at 2.71, 2 at 2.84 and 2 at 2.94 Å), 4 Fe (2 at 3.01 and 2 at 3.33 Å) and 5 Sc (1 at 3.18, 2 at 3.39 and 2 at 3.47 Å)", "Fe": "4 Ge at 2.53 Å and 8 Sc (4 at 3.01 and 4 at 3.33 Å) [cuboctahedron]", "Ge": "2 Fe at 2.53 Å, 1 Ge at 2.55 Å and 6 Sc (2 at 2.71, 2 at 2.84 and 2 at 2.94 Å)"}, "lowest_mixture_of_other_formulas": [{"formula": "ScGe", "space_group": "Cmcm", "share_of_atoms": 0.8, "formation_energy_eV_per_atom": -0.895, "structure_is_from": "the Materials Project"}, {"formula": "Fe", "share_of_atoms": 0.2}], "energy_above_that_mixture_meV_per_atom": 74}, "structure": {"cell": {"a": 6.425, "b": 6.624, "c": 4.091}, "sites": [["Sc", "4g", 0.1933, 0.35, 0], ["Fe", "2b", 0, 0, 0.5], ["Ge", "4h", 0.1344, 0.6411, 0.5]], "relaxed_in": "r²SCAN", "before_relaxation": {"source": "a calculated one from the Alexandria database", "space_group": "P4/mbm", "cell": {"a": 6.474, "c": 4.097}, "sites": [["Sc", "4g", 0.1715, 0.6715, 0], ["Fe", "2b", 0, 0, 0.5], ["Ge", "4h", 0.3599, 0.8599, 0.5]]}}, "notes_on_the_results": {"notes": ["The crystal's relaxation began in space group P4/mbm with 10 atoms in the primitive cell, and didn't keep that symmetry.", "Another structure of this formula, one built by analogy with a form of Sc₂FeSi₂, in space group C2/m, lies 30 meV per atom below the crystal. That structure has a formation energy of −0.672 eV per atom and 17.5 Å³ per atom, and is listed with 10 atoms in its primitive cell. On its own mesh of k-points, that structure's gap is zero in r²SCAN.", "The pattern of the opposed spins is in doubt, since the order that was lowest in rougher runs seems to lack a change of structure by which the ground state gained.", "Against the structure on which the magnetic orders were first compared, the lowest one's relaxation strains the crystal by up to 2.4% and shifts atoms by up to 0.20 Å."]}, "run_times": {"relaxation_and_ground_state": ["The learned potential PET-OMat, first guess at the structure, which DFT may not use (10 atoms): 13 s on 4 vCPUs (AMD EPYC).", "r²SCAN single point, 3 runs (10 atoms): from 15 s (54 k-points, spin-polarised) to 29 s (250 k-points, spin-polarised, light settings) on 4 vCPUs (Intel Xeon), summing to 59 s.", "r²SCAN single point, 14 runs (spin-polarised): from 19 s (20 atoms, 252 k-points) to 82 s (20 atoms, 126 k-points, light settings) on 16 vCPUs, summing to 11 min.", "r²SCAN relaxation, 7 runs (spin-polarised): from 19 s (10 atoms, 216 k-points, 6 steps) to 1.9 min (20 atoms, 252 k-points, 6 steps) on 16 vCPUs, summing to 8.3 min.", "r²SCAN single point, 5 runs (10 atoms, spin-polarised): from 62 s (300 k-points, light settings) to 1.7 min (504 k-points) on 4 vCPUs (Intel Xeon), summing to 6.1 min.", "r²SCAN single point (20 atoms, 150 k-points, spin-polarised, light settings): 24 s on 16 vCPUs (Intel Xeon).", "r²SCAN single point with band energies (10 atoms, 504 k-points, bands at 361 k-points, spin-polarised): 87 s on 16 vCPUs (Intel Xeon).", "Together these used 6.2 vCPU-hours."]}}